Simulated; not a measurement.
{"formula": "Mg5Ir", "space_group": "C2/m", "property": "optical response and colour of a metal", "method": {"name": "r²SCAN", "program": "dft", "known_error": "In our tests on 21 metals, its reflectance near 633 nm missed the measured one by 4 percentage points in the median, but by 19 to 28 in copper, TiN and AuAl₂, and in an earlier test by 38 in VN."}, "notes": ["The spectrum is that of independent particles, without local fields or spin–orbit coupling. The free electrons' damping isn't calculated, but taken as 0.1 eV. The transitions between bands are smeared by 0.1 eV, and their lifetimes, which would smooth peaks and dips, are left out.", "A reflectance is a flat surface's at normal incidence, and the colour is that of its mirror reflection in daylight. They and ε are means over polarisations. The film is free-standing and has that mean ε, and the sunlight is AM1.5G. The sphere is far smaller than the wavelength, and a value for a range is a mean over photon energy.", "The lowest plasmon is taken as the first energy at which ε₁ rises through zero with an ε₂ under 2, or under 5 if that zero is sharp. The strongest peak of energy loss can lie far higher. Over 8 eV ε₁ often grazes zero, so the plasmon can be many eV wide, and another zero could have counted. Its energy hasn't been tested against measurement."], "values": {"unscreened_plasma_energy_of_free_electrons_eV": 4.84, "least_unscreened_plasma_energy_over_polarisations_eV": 4.04, "polarisation_of_plasmon_and_onset": "in the direction in which the crystal conducts best", "lowest_plasmon_eV": 11.43, "interband_onset_eV": null, "reflectance_percent": {"450 nm": 63, "550 nm": 62, "633 nm": 65, "650 nm": 65}, "permittivity_at_633_nm": {"ε1": -10, "ε2": 18}, "interband_ε2": {"0.5 eV": 43, "0.75 eV": 49, "1 eV": 48, "1.25 eV": 41, "1.5 eV": 30, "2 eV": 17, "3 eV": 12, "5 eV": 3.3}, "plasmonic_quality_−ε1/ε2_at_633_nm": 0.57, "colour_CIELAB": {"L*": 83, "a*": 2, "b*": -1, "C*": 2}, "sunlight_absorbed_by_an_opaque_piece_percent": 33, "daylight_through_a_10_nm_film_percent": 24, "width_of_hyperbolic_range_eV": 0.0, "absorption_of_a_small_sphere_in_water_um2_per_um3": {"400 to 700 nm": 14, "700 to 1350 nm": 4.0}, "mean_interband_ε2_from_800_to_2500_nm": 43}, "structure": {"cell": {"a": 10.57, "b": 3.22, "c": 7.29, "beta": 110.69}, "sites": [["Mg", "2a", 0, 0, 0], ["Mg", "4i", 0.3393, 0, 0.2082], ["Mg", "4i", 0.356, 0, 0.6409], ["Ir", "2c", 0, 0, 0.5]], "relaxed_in": "r²SCAN", "starting_structure": "a calculated one from the Alexandria database"}, "ground_state": {"method": "r²SCAN", "program": "dft", "energy_above_hull_meV_per_atom": 77, "magnetic_order": "none"}, "notes_on_the_results": {"notes": ["The free electrons' plasma energy is 4.84 eV (5.5 at 8° from c, 4.9 nearly perpendicular to the bc plane and 4.0 along b). The plasmon is given for light polarised in the direction in which the crystal conducts best. With the transitions between bands, the lowest plasmon lies at 11.43 eV, where that polarisation's ε₁ rises through zero and ε₂, with the free electrons' part, is 0.66.", "Up to 8 eV, the mean ε₂ of the transitions between bands has a local peak of 51 at 0.9 eV. For light polarised in the direction in which the crystal conducts best, the ε₂ of the transitions between bands is already over 1 at 0.3 eV, the lowest energy that is looked at, so no onset is given. A clear window, in which it stays under 1 just above the plasmon, is looked for only where the plasmon lies under 5 eV.", "At 633 nm, by axis, ε is −19 + 19i at 33° from a, −14 + 17i at 54° from c and 2.6 + 17i along b. Depending on the polarisation, the reflectance runs from 48 to 75%, a contrast of 27 points.", "The absorption of a small sphere of it in water has no strong, clear peak between 0.5 and 5 eV, but rises to 152 μm² per μm³ by 5 eV. The sphere's plasmon needs ε₁ near −3.5 and a small ε₂.", "From 1.81 eV to 2.44 eV, ε₁ is negative for one polarisation and positive for another. But to count as hyperbolic it has to be larger in size than ε₂ in both, and no such range is 0.05 eV wide. Within that stretch it comes nearest at 2.20 eV, where ε is −14 + 15i at 33° from c and 4.8 + 19i along b."]}, "run_times": {"this_property": ["r²SCAN single point with independent-particle optics (6 atoms, 525 k-points, 74 bands, k·p interpolation between the k-points): 73 s on 4 vCPUs (AMD EPYC)."]}}